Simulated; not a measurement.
{"formula": "Sr2BN2Br", "space_group": "R-3m", "property": "lattice thermal conductivity", "of": {"temperature_K": 600}, "method": {"name": "the phonons' Boltzmann equation with three-phonon, four-phonon and isotope scattering, and wave-like tunnelling between branches, on forces from r²SCAN", "program": "The DFT code, and phono3py 4.13, with our own scripts for the force constants, the four-phonon rates and the isotopes' scattering", "known_error": "In our test of r²SCAN near 300 K on 44 crystals that are bonded in three dimensions, it lay typically 13% above single crystals' measured values and 50% above polycrystals', and one in ten was off by a factor of 2. Our first tests had four-phonon rates from the quartic constants alone. With this record's method, on r²SCAN's or r²SCAN+rVV10's forces from the DFT code, 68 crystals' conductivities near 300 K lay a median of 12% above their measured values, and missed them by a factor of 1.3 on average. Most of those have no molecular ion."}, "notes": ["The crystal is taken as perfectly ordered, and any mixing of its elements on one kind of site, as in a solid solution, would usually lower the conductivity, and greatly if their masses differ widely.", "The conductivity is a mean over directions, for the perfect lattice as it is at 0 K, whether or not that survives to this temperature.", "The force constants were fitted to the forces in 124 randomly displaced supercells, with Born charges found by perturbation theory with r²SCAN.", "The strongest bonds set the cubic forces' share, which says little of a loosely held atom.", "The carriers' medians are weighted by the heat that each mode carries, and that of the free path needn't be the product of the other two. These medians follow whichever modes still carry the heat, so more scattering can raise them.", "Branches are counted from the lowest at each wavevector.", "The phonons' mesh has 2,025 wavevectors, and a listed mode's share of the heat is that of all its equivalent wavevectors together. The modes nearest Γ also stand for the longer waves that the mesh misses, so their shares, and those of the lowest frequencies, depend on the mesh. The four-phonon rates are sampled at random, so the lifetime and share of a mode that is scattered mostly that way can be far off.", "Tunnelling between branches is in the conductivity, and is left out of the shares of the heat and of the medians.", "Wavevectors q are in the reciprocal axes of the conventional cell.", "The remaining notes are on the crystal's structure and ground state.", "The gap in r²SCAN is typically 20 to 30% too narrow, by our tests."], "caution": "Some of these results are doubtful; see the notes after them.", "values": {"conductivity_W_per_m_K": 2.8, "conductivity_by_axis_W_per_m_K": {"a": 3.4, "b": 3.4, "c": 1.7}, "isotopically_pure_conductivity_W_per_m_K": 2.9, "conductivity_in_100_nm_grains_W_per_m_K": 2.4, "conductivity_by_axis_within_one_100_nm_grain_W_per_m_K": {"a": 3.0, "b": 3.0, "c": 1.4}, "frequency_below_which_heat_is_carried_in_100_nm_grains_cm-1": {"50%": 72, "90%": 135}, "percent_of_heat_by_the_lowest_three_branches_in_100_nm_grains": 52, "lattice_thermal_diffusivity_mm2_per_s": 1.6, "isochoric_heat_capacity_MJ_per_m3_K": 1.73, "heat_carriers": {"median_free_path_nm": 8.5, "median_speed_km_per_s": 2.0, "median_lifetime_ps": 4.2, "percent_of_heat_capacity_that_carries_half_the_heat": 5.5}, "frequency_below_which_heat_is_carried_cm-1": {"50%": 68, "90%": 130}, "percent_of_heat_by_frequency_cm-1": {"0 to 20": 10, "20 to 40": 14, "40 to 60": 19, "60 to 80": 19, "80 to 100": 15, "100 to 120": 10, "120 to 140": 6, "140 to 160": 2, "160 to 180": 1, "over 180": 4}, "percent_of_heat_by_branch": {"1": 20, "2": 20, "3": 17, "4": 12, "5": 7, "6": 5, "7 to 18": 19}, "modes_that_carry_the_most_heat": [{"branch": 1, "at": "q = (1/15, 0, 1/3)", "equivalent_wavevectors": 6, "frequency_cm-1": 16, "speed_km_per_s": 2.2, "lifetime_ps": 86, "percent_of_heat": 2.5}, {"branch": 2, "at": "q = (1/15, 0, 1/3)", "equivalent_wavevectors": 6, "frequency_cm-1": 18, "speed_km_per_s": 2.7, "lifetime_ps": 50, "percent_of_heat": 2.2}, {"branch": 3, "at": "q = (1/15, 0, 0)", "equivalent_wavevectors": 6, "frequency_cm-1": 29, "speed_km_per_s": 4.6, "lifetime_ps": 12, "percent_of_heat": 1.8}, {"branch": 3, "at": "q = (0, 1/15, 1/3)", "equivalent_wavevectors": 6, "frequency_cm-1": 32, "speed_km_per_s": 4.1, "lifetime_ps": 13, "percent_of_heat": 1.3}, {"branch": 2, "at": "q = (1/15, 0, 0)", "equivalent_wavevectors": 6, "frequency_cm-1": 15, "speed_km_per_s": 2.5, "lifetime_ps": 24, "percent_of_heat": 1.1}, {"branch": 3, "at": "q = (0, 0, 1/3)", "equivalent_wavevectors": 2, "frequency_cm-1": 19, "speed_km_per_s": 4.5, "lifetime_ps": 31, "percent_of_heat": 1.1}, {"branch": 3, "at": "q = (1/15, 1/15, 1/3)", "equivalent_wavevectors": 12, "frequency_cm-1": 50, "speed_km_per_s": 3.9, "lifetime_ps": 7.0, "percent_of_heat": 1.0}, {"branch": 1, "at": "q = (1/15, 0, 2/3)", "equivalent_wavevectors": 6, "frequency_cm-1": 20, "speed_km_per_s": 1.8, "lifetime_ps": 58, "percent_of_heat": 0.9}], "heat_capacity_weighted_anharmonic_linewidth_percent_of_frequency": 3.1, "that_linewidth_without_four_phonon_scattering_percent": 1.7, "cubic_forces_at_classical_thermal_displacements_percent_of_harmonic": 25, "four_phonon_percent_of_heat_carrying_phonons_scattering": 23, "tunnelling_percent_of_conductivity": 6}, "structure": {"cell": {"a": 4.121, "c": 26.585}, "sites": [["Sr", "6c", 0, 0, 0.252], ["B", "3a", 0, 0, 0], ["N", "6c", 0, 0, 0.0505], ["Br", "3b", 0, 0, 0.5]], "relaxed_in": "r²SCAN", "starting_structure": "a calculated one from the Materials Project"}, "ground_state": {"method": "r²SCAN", "program": "dft", "energy_above_hull_meV_per_atom": 0, "magnetic_order": "none"}, "notes_on_the_results": {"notes": ["The isotopes' scattering is by Tamura's formula, with each atom's density of modes from our own sum over 55,555 wavevectors, in place of phono3py's widths.", "The four-phonon rates are our own sum of the golden rule. Beside the quartic constants, their amplitude has the cubic ones in second order, which cancel much of the quartic term where stiff bonds swing. Here four-phonon scattering still gives much of the mean linewidth. Small errors in the fitted constants can spoil that cancellation, so the linewidth may be too high, and the conductivity too low.", "Resonances, which the three-phonon rates already count, are subtracted from the four-phonon ones, and a rate that then falls below zero is set to zero.", "The conductivity along c may not be converged, since the mesh of phonons has no more wavevectors along c than the coarser one that checks it.", "The conductivity would be 43% higher without four-phonon scattering, and 7% lower in the relaxation-time approximation.", "Our own correction for the longest sound waves, which phono3py's mesh samples poorly, gives 5% of the conductivity.", "The grains' walls are taken to scatter every phonon. The conductivity in grains includes 0.16 W/(m K) of tunnelling, which was calculated again with the walls' scattering added to the modes' widths. The values by axis within one grain include tunnelling.", "Tunnelling isn't calculated again for the mean values without four-phonon scattering and with one isotope of each element, but is held at 0.16 W/(m K).", "By the fitted force constants, the lowest optical mode at Γ is 53 cm⁻¹, moving the atoms mostly perpendicular to c, with 86% of its kinetic energy on Sr and 14% on N; and the lowest mode of the waves that double the cell, at q = (0, 0, 3/2), is 26 cm⁻¹, moving the atoms mostly perpendicular to c, with 57% of its kinetic energy on Sr and 34% on Br. Under 40 cm⁻¹ the fit can be off by tens of cm⁻¹, and can hide a weak instability. A mode can be low because its atoms are heavy, so these shares needn't show which atom is held most loosely.", "A separate calculation of its harmonic spectrum, by frozen waves, found no imaginary mode at its own wavevectors."]}, "run_times": {"this_property": ["Drawing of randomly displaced supercells: 1 s on 4 vCPUs (AMD EPYC).", "r²SCAN single point, 128 runs: from 6 s (18 atoms, 2×2×2 k-mesh) to 16 s (30 atoms, 2×2×2 k-mesh) on 4 vCPUs (AMD EPYC), summing to 24 min.", "r²SCAN DFPT permittivity and Born charges with their ground state (6 atoms, 100 k-points, further k-points of its own for the field's response): 14 s on 4 vCPUs (Intel Xeon 6975P-C).", "phono3py and our own script, phonon Boltzmann transport with three-phonon scattering and randomly sampled four-phonon processes, after a fit of force constants to given forces (6 atoms, 2,025 three-phonon q-points): 15 min on 16 vCPUs (AMD EPYC).", "Together these used 5.5 vCPU-hours."]}}